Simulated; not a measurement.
{"material": "amorphous SiO₂/largely crystalline HfO₂ with an oxide layer of 75% Ti and 25% Tb", "family": "dipole layers between amorphous silica and largely crystalline hafnia", "design": {"dopant": "Tb", "codopant": "Ti", "share": 75}, "added_cations_1e14_per_cm2": {"Tb": 1.81, "Ti": 5.44}, "method": "Learned potentials made this structure. NEP89 quenched the two films, and PET-MAD relaxed them, and then, with every mass set to 25 u, melted the middle of the stack at 5000 K, held it at 3200 K for 4.5 ps, cooled it to 1400 K in 9 ps and then to 100 K, and relaxed it. r²SCAN in our DFT code at 500 eV (PAW, Γ point, dipole correction) then relaxed it for up to 12 steps, towards 0.12 eV/Å. Atoms tagged 0 stayed where the potentials put them, and those tagged 2 moved as one body. The undoped stacks' and crystalline oxides' values were calculated beforehand in our DFT code, with the same PAW files. A threshold shift is the vacuum step of a blank, which is the same stack with a layer of HfO₂, less this stack's. The learned potential is poor for open 4f shells, so it melted Y in place of Tb, and only the DFT relaxation tells the two apart. There Tb is trivalent, with its 4f electrons held in the core, so their levels are left out of the gap.", "check_against_measurements": "This method missed its check: for six elements, differences between mean shifts were 0.32 V off, where 0.25 was allowed and predicting no change gives 0.44. That supports a large change's direction, and not its size. The other quantities are unchecked. No measured shift was compared for Tb. Measured with Ti alone, in other stacks: about +0.25 V for 1 nm of its oxide (Maeng et al., Applied Physics Letters 96, 082905, 2010).", "limits": "There is no silicon channel, gate metal or fixed charge, and the layer was put at the interface by hand. The potentials have no explicit long-range electrostatics. PET-MAD's energies favour large dipoles more than r²SCAN's do, so it probably exaggerates differences between layers. The slab's free faces can set its gap. The melt's height is fixed by an assumed volume for each oxide, which the added thickness mostly repeats.", "note": "This is one small glass. Its step scatters from glass to glass by 0.6 to 1.2 V, depending on the layer, so only the mean of many is a prediction. A state's shares are as our DFT code divides it among the atoms, and another division would give other shares.", "caution": "Some of these results are doubtful; see the notes after them.", "zero_of_the_shifts": "The blank only adds HfO₂ to HfO₂, which should shift nothing, yet its vacuum step lies 0.26 ± 0.05 V from that of the stack with no layer, for an unknown cause. So the zero of these shifts is unsure by about that much, and those from the blank were mostly more negative than the measured ones. This layer's mean shift is negative from the blank and positive from the stack with no layer, so the calculation doesn't show which way it moves a threshold.", "threshold_shift_of_all_cells_V": {"mean": -0.127, "standard_error": 0.06, "cells": 128, "mean_from_the_stack_with_no_layer": 0.138}, "r2SCAN": {"vacuum_step_hafnia_less_silica_eV": -2.291, "slab_gap_eV": 3.338, "highest_filled_state_shares": {"O": 0.94, "Si": 0.03, "Hf": 0.0, "Ti": 0.01, "Tb": 0.01}, "lowest_empty_state_shares": {"O": 0.2, "Si": 0.0, "Hf": 0.05, "Ti": 0.75, "Tb": 0.0}, "threshold_shift_V": 0.706, "largest_force_left_eV_per_angstrom": 0.109, "dopants": {"Tb": {"effective_coordination_number": 4.33, "oxygen_bond_angstrom": 2.207, "share_of_its_oxygens_on_Si": 0.4, "share_of_its_oxygens_on_Hf": 0.2}, "Ti": {"effective_coordination_number": 4.08, "oxygen_bond_angstrom": 1.842, "share_of_its_oxygens_on_Si": 0.23, "share_of_its_oxygens_on_Hf": 0.5}}, "Si_O_Si_bridges": 44, "oxygens_on_one_Si": 8, "O_O_bonds": 0}, "structure_from_the_learned_potentials": {"cell_angstrom": [10.5, 10.5, 29.0], "elements": "O O Si O O O O Si O O O Si O O O Si O Si Si O O O O O O O Si O Si Si O O O Si O O Si O Si O Si O O O O Si O O Si O Si O O O O Si O O Si O O Si Si O O Si Si O Si Si O O O Hf O Hf O Hf Hf Hf Hf Hf O O O O O Hf O O O O O O O Hf O Hf O Hf O Hf O O Hf O Hf O Hf O O O Hf O O O O Hf O O O O O Hf O Hf Hf O O O Hf O Hf O O O O Hf O Hf O O O O O Ti Ti O Ti O Tb O Tb O O O Ti O Ti O O O O Ti O O O", "tags": "01110110011110011111010011011001010100000110011000001100011110110000110111122212122222121112121122212221112212111122212212121121121111112222212111111111111111111111111", "positions_angstrom": [[8.967, 6.445, 8.249], [6.968, 6.995, 16.453], [1.667, 3.555, 12.176], [5.86, 0.33, 11.314], [9.405, 0.626, 8.135], [7.7, 9.219, 12.395], [9.334, 4.947, 10.429], [9.169, 3.607, 6.38], [5.308, 5.463, 5.421], [5.816, 3.502, 13.362], [5.877, 7.369, 12.186], [7.404, 7.72, 11.85], [2.745, 9.557, 9.758], [7.286, 8.563, 8.013], [1.901, 3.538, 7.662], [2.038, 10.477, 10.915], [8.453, 0.387, 10.551], [2.073, 4.363, 9.079], [9.67, 10.429, 9.578], [1.88, 3.715, 10.553], [4.008, 9.13, 7.502], [3.68, 4.649, 9.11], [6.119, 5.39, 7.854], [0.86, 5.498, 8.922], [3.192, 1.118, 11.17], [7.771, 1.342, 12.935], [3.455, 10.267, 8.497], [6.981, 4.549, 11.27], [2.917, 8.57, 13.004], [6.698, 5.622, 6.302], [3.082, 10.198, 5.34], [0.569, 0.338, 10.3], [2.336, 0.606, 7.673], [7.415, 0.243, 11.806], [7.866, 4.524, 5.955], [0.81, 4.862, 12.726], [9.377, 0.523, 6.508], [7.292, 7.122, 5.946], [1.704, 3.716, 6.059], [3.676, 7.601, 5.206], [1.979, 0.696, 6.078], [4.506, 5.161, 11.782], [8.375, 6.551, 12.419], [3.804, 6.419, 7.386], [4.608, 0.813, 9.02], [10.241, 4.679, 13.958], [5.164, 2.781, 10.823], [8.884, 2.026, 6.056], [8.414, 7.812, 8.923], [9.402, 3.874, 7.965], [4.685, 5.792, 8.577], [0.396, 0.261, 5.931], [2.919, 3.596, 13.258], [2.044, 6.97, 18.235], [2.661, 4.949, 5.496], [9.754, 5.168, 8.87], [0.123, 4.007, 5.698], [9.167, 7.107, 18.088], [5.583, 3.96, 11.84], [4.894, 6.826, 9.793], [7.602, 7.557, 10.267], [7.172, 8.71, 6.379], [8.425, 5.05, 11.764], [0.855, 2.189, 12.374], [8.358, 9.813, 6.01], [4.127, 9.036, 5.885], [3.829, 6.07, 5.803], [2.122, 2.226, 5.502], [4.629, 6.722, 11.397], [4.719, 1.256, 10.599], [5.762, 9.239, 5.713], [9.644, 8.82, 9.278], [5.562, 1.346, 15.037], [7.255, 3.08, 18.322], [6.857, 3.832, 16.145], [3.785, 9.321, 22.259], [0.283, 5.439, 23.739], [2.032, 1.484, 23.362], [3.722, 8.147, 18.633], [7.28, 4.077, 22.269], [5.458, 5.721, 19.698], [2.033, 6.736, 23.367], [9.023, 5.487, 21.788], [7.285, 7.884, 23.794], [9.021, 0.236, 21.776], [0.283, 7.882, 23.79], [3.826, 9.606, 20.142], [0.282, 4.073, 22.264], [7.289, 1.63, 19.835], [0.014, 3.431, 14.921], [9.048, 4.242, 18.197], [5.536, 8.206, 21.978], [8.264, 1.701, 15.401], [2.032, 5.486, 21.784], [0.26, 6.748, 20.005], [0.328, 8.165, 18.559], [7.28, 2.632, 23.792], [7.282, 9.322, 22.259], [9.029, 2.96, 21.976], [8.964, 5.713, 19.626], [9.032, 8.206, 21.975], [0.282, 9.322, 22.261], [7.277, 0.19, 23.734], [3.081, 10.278, 15.941], [7.466, 8.293, 17.924], [0.26, 9.564, 20.136], [9.028, 1.486, 23.362], [5.531, 2.96, 21.978], [1.946, 0.481, 19.686], [5.534, 5.488, 21.786], [2.07, 9.496, 18.301], [7.14, 6.857, 19.494], [0.211, 3.011, 18.444], [5.388, 9.351, 18.029], [3.784, 0.187, 23.732], [2.034, 2.957, 21.973], [0.283, 2.63, 23.785], [8.96, 0.437, 19.702], [5.53, 0.237, 21.774], [3.783, 7.881, 23.79], [7.25, 4.338, 20.069], [2.033, 8.207, 21.975], [7.29, 9.591, 19.934], [5.534, 6.736, 23.372], [5.554, 4.351, 18.152], [3.88, 3.077, 18.196], [5.53, 1.482, 23.362], [4.811, 5.555, 15.083], [3.803, 4.306, 20.043], [0.274, 0.189, 23.732], [5.545, 0.372, 19.535], [2.122, 5.536, 15.549], [2.009, 5.554, 19.694], [4.873, 6.658, 17.861], [10.075, 6.107, 14.724], [3.638, 1.556, 19.548], [7.279, 5.44, 23.75], [9.031, 6.737, 23.371], [3.779, 2.629, 23.792], [3.783, 4.073, 22.266], [2.03, 0.234, 21.779], [0.252, 4.282, 20.115], [3.782, 5.439, 23.741], [3.78, 6.878, 20.158], [0.717, 8.431, 16.484], [1.512, 10.307, 16.564], [3.355, 4.382, 14.871], [9.232, 9.656, 18.085], [1.061, 6.98, 15.309], [5.6, 1.788, 18.022], [5.203, 9.834, 15.47], [4.216, 9.111, 13.749], [9.892, 1.699, 13.764], [3.647, 3.245, 16.227], [3.294, 7.479, 11.851], [1.914, 9.663, 12.296], [6.708, 2.544, 14.646], [8.962, 1.7, 17.923], [8.831, 0.389, 16.451], [8.904, 4.156, 13.066], [1.877, 7.851, 14.033], [1.436, 1.371, 17.742], [1.967, 4.023, 18.269], [5.907, 5.546, 16.463], [7.432, 9.704, 16.297], [0.205, 1.644, 19.939], [10.448, 0.285, 15.513]]}, "structure_after_r2SCAN": {"cell_angstrom": [10.5, 10.5, 29.0], "elements": "O O Si O O O O Si O O O Si O O O Si O Si Si O O O O O O O Si O Si Si O O O Si O O Si O Si O Si O O O O Si O O Si O Si O O O O Si O O Si O O Si Si O O Si Si O Si Si O O O Hf O Hf O Hf Hf Hf Hf Hf O O O O O Hf O O O O O O O Hf O Hf O Hf O Hf O O Hf O Hf O Hf O O O Hf O O O O Hf O O O O O Hf O Hf Hf O O O Hf O Hf O O O O Hf O Hf O O O O O Ti Ti O Ti O Tb O Tb O O O Ti O Ti O O O O Ti O O O", "tags": "01110110011110011111010011011001010100000110011000001100011110110000110111122212122222121112121122212221112212111122212212121121121111112222212111111111111111111111111", "positions_angstrom": [[8.967, 6.445, 8.249], [6.659, 6.194, 16.388], [1.562, 3.237, 12.08], [5.818, 0.238, 11.276], [9.405, 0.626, 8.135], [7.682, 9.149, 12.402], [9.307, 4.938, 10.409], [9.169, 3.607, 6.38], [5.308, 5.463, 5.421], [5.913, 3.329, 13.256], [5.809, 7.359, 12.183], [7.348, 7.651, 11.844], [2.766, 9.514, 9.75], [7.286, 8.563, 8.013], [1.901, 3.538, 7.662], [2.018, 10.384, 10.913], [8.444, 0.287, 10.523], [2.049, 4.339, 9.079], [9.678, 10.384, 9.539], [1.784, 3.555, 10.487], [4.008, 9.13, 7.502], [3.642, 4.681, 9.155], [6.119, 5.39, 7.854], [0.86, 5.498, 8.922], [3.169, 1.021, 11.204], [7.738, 1.235, 12.838], [3.455, 10.267, 8.497], [6.86, 4.58, 11.12], [2.698, 8.311, 12.964], [6.698, 5.622, 6.302], [3.082, 10.198, 5.34], [0.576, 0.252, 10.255], [2.336, 0.606, 7.673], [7.366, 0.126, 11.724], [7.866, 4.524, 5.955], [0.713, 4.474, 12.783], [9.377, 0.523, 6.508], [7.292, 7.122, 5.946], [1.704, 3.716, 6.059], [3.676, 7.601, 5.206], [1.979, 0.696, 6.078], [4.468, 5.103, 11.868], [8.286, 6.459, 12.411], [3.804, 6.419, 7.386], [4.608, 0.813, 9.02], [9.988, 4.192, 13.834], [5.098, 2.729, 10.8], [8.884, 2.026, 6.056], [8.414, 7.812, 8.923], [9.402, 3.874, 7.965], [4.685, 5.792, 8.577], [0.396, 0.261, 5.931], [2.871, 3.208, 13.086], [1.652, 6.141, 18.145], [2.661, 4.949, 5.496], [9.754, 5.168, 8.87], [0.123, 4.007, 5.698], [8.757, 6.301, 18.012], [5.549, 3.904, 11.802], [4.92, 6.782, 9.817], [7.599, 7.56, 10.269], [7.172, 8.71, 6.379], [8.312, 4.992, 11.671], [0.735, 1.88, 12.292], [8.358, 9.813, 6.01], [4.127, 9.036, 5.885], [3.829, 6.07, 5.803], [2.122, 2.226, 5.502], [4.584, 6.649, 11.4], [4.679, 1.202, 10.6], [5.762, 9.239, 5.713], [9.667, 8.783, 9.248], [5.32, 0.978, 14.56], [6.847, 2.236, 18.159], [6.615, 3.102, 16.105], [3.353, 8.416, 22.137], [-0.148, 4.535, 23.617], [1.6, 0.58, 23.24], [3.329, 7.28, 18.526], [6.848, 3.172, 22.147], [5.054, 4.836, 19.587], [1.601, 5.832, 23.245], [8.591, 4.583, 21.665], [6.853, 6.98, 23.672], [8.589, -0.668, 21.654], [-0.149, 6.978, 23.668], [3.408, 8.724, 20.037], [-0.149, 3.169, 22.142], [6.831, 0.746, 19.652], [-0.356, 2.882, 14.748], [8.632, 3.404, 18.112], [5.104, 7.302, 21.856], [7.992, 0.948, 15.279], [1.6, 4.582, 21.662], [-0.147, 5.878, 19.876], [-0.063, 7.317, 18.426], [6.848, 1.727, 23.67], [6.85, 8.418, 22.137], [8.597, 2.056, 21.853], [8.536, 4.879, 19.516], [8.6, 7.302, 21.853], [-0.15, 8.417, 22.138], [6.845, -0.715, 23.611], [2.716, 9.852, 15.924], [7.083, 7.513, 17.823], [-0.142, 8.681, 20.016], [8.596, 0.582, 23.239], [5.099, 2.056, 21.856], [1.532, -0.377, 19.59], [5.102, 4.584, 21.663], [1.705, 8.683, 18.184], [6.726, 5.986, 19.385], [-0.214, 2.174, 18.392], [4.969, 8.536, 17.923], [3.352, -0.718, 23.61], [1.602, 2.053, 21.85], [-0.149, 1.726, 23.662], [8.54, -0.426, 19.577], [5.098, -0.667, 21.652], [3.351, 6.977, 23.667], [6.818, 3.454, 19.948], [1.601, 7.303, 21.853], [6.892, 8.711, 19.804], [5.102, 5.831, 23.25], [5.138, 3.47, 18.031], [3.453, 2.244, 18.037], [5.099, 0.578, 23.24], [4.552, 4.878, 15.003], [3.385, 3.417, 19.912], [-0.157, -0.715, 23.61], [5.102, -0.478, 19.385], [1.905, 5.082, 15.42], [1.598, 4.704, 19.578], [4.51, 5.808, 17.777], [9.796, 5.571, 14.675], [3.245, 0.682, 19.392], [6.848, 4.536, 23.627], [8.6, 5.833, 23.249], [3.348, 1.725, 23.669], [3.351, 3.169, 22.144], [1.598, -0.67, 21.657], [-0.16, 3.415, 20.026], [3.351, 4.535, 23.619], [3.371, 5.997, 20.049], [0.405, 7.687, 16.37], [1.155, 9.577, 16.492], [3.065, 3.824, 14.792], [8.875, 8.834, 17.952], [0.813, 6.463, 15.045], [5.166, 0.887, 17.756], [4.878, 9.626, 15.527], [3.944, 8.705, 13.872], [9.852, 1.063, 13.675], [3.233, 2.578, 16.095], [3.186, 7.352, 11.751], [1.834, 9.542, 12.283], [6.614, 2.078, 14.395], [8.568, 0.871, 17.817], [8.49, -0.374, 16.302], [8.708, 3.951, 12.852], [1.541, 7.529, 13.812], [1.009, 0.573, 17.702], [1.537, 3.191, 18.156], [5.604, 4.769, 16.403], [7.028, 9.003, 16.252], [-0.229, 0.773, 19.869], [10.164, -0.434, 15.401]]}, "notes_on_the_results": {"known_limit": "Where our DFT code holds a lanthanide's 4f shell in the core, it uses pslibrary's PAW files with an added f projector. That projector was set by agreement with VASP, so a repeat in VASP isn't wholly independent. "}, "run_times": ["melt and quench of 2 cells with the learned potential PET-MAD, 64 runs (167 atoms): 2,082 to 5,155 s each on 4 vCPUs (AMD EPYC, Intel Xeon).", "r²SCAN relaxation in our DFT code, 128 runs (167 atoms): 120 to 1,335 s each on 16 vCPUs (AMD EPYC, Intel Xeon).", "HSE06 single point in our DFT code, 4 runs (167 atoms): 457 to 1,070 s each on 16 vCPUs (AMD EPYC, Intel Xeon)."]}